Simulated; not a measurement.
{"formula": "Ta3As", "space_group": "I-4", "property": "relaxed structure and formation energy", "method": {"name": "r²SCAN", "program": "our DFT code", "known_error": "On compounds other than oxides and halides in our tests, it missed measured formation enthalpies by 0.06 eV per atom and volumes by 1.6% on average. Its competing phases and elements may have used any of our builds. Put on one zero, their energies agreed within 0.13 meV per atom in nine of ten, but about one magnetic run in fifty ended in another state."}, "notes": ["A learned potential took the relaxation's first steps, and DFT finished it. No distortion of lower symmetry was looked for, except any that an order of spins or orbitals brings, so the crystal may be unstable against one.", "The values with spin–orbit coupling rest on a further run, with no atom moved. All the others leave it out. In our tests on six compounds, our DFT code and VASP differed by 0.01 eV per atom on average in the coupling's effect on the formation energy.", "The hull is built from a list of measured and predicted phases of these elements, in the same method. Most of those were relaxed by a learned potential and then loosely by DFT, which in a few left the potential's cell as it was.", "In our tests the cohesive energies of 22 transition metals missed by 0.4 eV per atom on average, and a compound carries its elements' errors in proportion.", "The states at the Fermi level are averaged over about 0.1 eV.", "A label such as Ta1 counts that element's sites, in the structure's order.", "The formation energy is relative to bcc Ta and black As (not its usual form)."], "values": {"formation_energy_eV_per_atom": -0.383, "energy_above_hull_meV_per_atom": 19, "cohesive_energy_eV_per_atom": 7.07, "band_gap_eV": 0.0, "states_at_fermi_level_per_eV_per_atom": 0.48, "unenhanced_sommerfeld_coefficient_mJ_per_K2_per_mol_of_atoms": 1.13, "density_g_per_cm3": 14.98, "volume_Å3_per_atom": 17.12, "magnetic_order": "none", "formation_energy_with_spin_orbit_eV_per_atom": -0.4, "band_gap_with_spin_orbit_eV": 0.0, "states_at_fermi_level_with_spin_orbit_per_eV_per_atom": 0.46, "dimensions_of_bonding": 3, "is_polar": false, "nearest_neighbours_Å": {"Ta–As": 2.6}, "neighbours": {"Ta1": "4 As (1 at 2.62, 2 at 2.65 and 1 at 2.68 Å) and 11 Ta at 2.88 to 3.65 Å", "Ta2": "2 As at 2.61 and 2.71 Å and 12 Ta at 2.66 to 3.31 Å", "Ta3": "3 As (1 at 2.60, 1 at 2.67 and 1 at 2.94 Å) and 11 Ta at 2.88 to 3.65 Å [1 more As at 3.71 Å]", "As": "9 Ta at 2.60 to 2.94 Å"}, "lowest_mixture_of_other_formulas": [{"formula": "Ta2As", "space_group": "Pnnm", "share_of_atoms": 0.75, "formation_energy_eV_per_atom": -0.475, "structure_is_from": "the Materials Project"}, {"formula": "Ta", "space_group": "P-42_1m", "share_of_atoms": 0.25, "formation_energy_eV_per_atom": -0.01, "lies_below_the_elements_reference": true, "structure_is_from": "the Materials Project"}], "energy_above_that_mixture_meV_per_atom": -25}, "measured": ["Measured on Ta3As (C2/c): volume 17.00 Å³/atom (diffraction)."], "structure": {"cell": {"a": 10.344, "c": 5.12}, "sites": [["Ta", "8g", 0.0144, 0.1444, 0.2395], ["Ta", "8g", 0.0849, 0.5968, 0.0159], ["Ta", "8g", 0.1904, 0.7159, 0.4965], ["As", "8g", 0.0255, 0.2092, 0.7401]], "relaxed_in": "r²SCAN", "before_relaxation": {"source": "a calculated one from the Alexandria database", "space_group": "I-4", "cell": {"a": 10.4, "c": 5.145}, "sites": [["Ta", "8g", 0.0149, 0.1446, 0.2393], ["Ta", "8g", 0.085, 0.5969, 0.0168], ["Ta", "8g", 0.19, 0.7158, 0.4958], ["As", "8g", 0.0254, 0.2092, 0.7401]]}}, "notes_on_the_results": {"notes": ["Through its 4 As, Ta1 shares edges with 7 Ta, and corners with 18 Ta (Ta–As–Ta 68 to 150°). Through its 2 As, Ta2 shares an edge with 1 Ta, and corners with 14 Ta (Ta–As–Ta 66 to 146°). Through its 3 As, Ta3 shares edges with 3 Ta, and corners with 18 Ta (Ta–As–Ta 63 to 141°).", "The crystal lies 19 meV per atom above another structure of this formula, one from the Materials Project in space group P4_2/n. That structure has a formation energy of −0.402 eV per atom and 17.1 Å³ per atom, and is listed with 32 atoms in its primitive cell. On its own mesh of k-points, that structure's gap is zero in r²SCAN. The Materials Project or the COD lists a sample in that space group.", "No lower state came from starting with parallel spins."]}, "run_times": {"relaxation_and_ground_state": ["The learned potential PET-MAD, first guess at the structure, which DFT may not use (16 atoms): 8 s on 4 vCPUs (Intel Xeon).", "Our DFT code, r²SCAN single point, 2 runs (16 atoms): 18 s (160 k-points, light settings) and 21 s (45 k-points, spin-polarised) on 4 vCPUs (Intel Xeon).", "Our DFT code, r²SCAN single point, 3 runs (16 atoms): from 20 s (160 k-points, spin-polarised, light settings) to 31 s (320 k-points) on 16 vCPUs (Intel Xeon), summing to 78 s.", "Our DFT code, r²SCAN relaxation (16 atoms, 160 k-points, 6 steps): 38 s on 16 vCPUs (Intel Xeon).", "Our DFT code, r²SCAN single point with band energies (16 atoms, 160 k-points, bands at 166 k-points): 16 s on 16 vCPUs (AMD EPYC).", "Our DFT code, r²SCAN single point with density of states (16 atoms, 81 k-points, 648-point k-mesh for the density of states): 30 s on 16 vCPUs (Intel Xeon).", "Our DFT code, r²SCAN+SOC single point with density of states (16 atoms, 81 k-points, 648-point k-mesh for the density of states): 2.3 min on 16 vCPUs (Intel Xeon).", "Together these used 83 vCPU-minutes."]}}